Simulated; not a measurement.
{"formula": "Y2Mn2B2C", "space_group": "C2/m", "property": "magnetic moments under pressure", "method": {"name": "r²SCAN, from cells of slightly less and more volume with the shape and atoms relaxed, at 0 K", "program": "dft", "known_error": "In our tests of r²SCAN on three strongly magnetic metals, the net moment's fall with pressure was within 12% of the measured one in two of them, but three times too small in YFe₂, and in 29 crystals whose d ln m/d ln V was 1 or more, another meta-GGA found no magnetic order in half, and typically differed by a factor of two in the rest."}, "notes": ["The remaining notes are on the crystal's structure and ground state.", "r²SCAN can give a metal moments that are too large, or that the real one lacks, and can choose the wrong order."], "structure": {"cell": {"a": 10.304, "b": 3.555, "c": 6.445, "beta": 124.87}, "sites": [["Y", "4i", 0.4372, 0, 0.684], ["Mn", "4i", 0.2056, 0, 0.0897], ["B", "4i", 0.1857, 0, 0.7437], ["C", "2a", 0, 0, 0]], "relaxed_in": "r²SCAN", "starting_structure": "a calculated one from the Alexandria database"}, "values": {"log_moment_slope_with_log_volume": 1.95, "hydrostatic_bulk_modulus_GPa": 125}, "ground_state": {"method": "r²SCAN", "program": "dft", "energy_above_hull_meV_per_atom": 67, "magnetic_order": "ferromagnetic"}, "notes_on_the_results": {"notes": ["With 2% less and more volume (steps of 0.02 in ln V), and the shape and atoms relaxed, in the same magnetic order, the pressure changes by +2.62 and −2.40 GPa, which is a bulk modulus of 125 GPa. Each 1% of volume changes a by 0.33%, b by 0.33% and c by 0.31%, and the angles too.", "The integral of the spin density's size, which is 0.70 μB per atom, changes by −4.07% when squeezed and by +3.75% when stretched, so d ln m/d ln V is 1.95. The net moment changes by −0.125 and +0.110 μB per formula unit."]}, "run_times": {"this_property": ["r²SCAN relaxation in a fixed cell, 7 runs (7 atoms, 980 k-points, spin-polarised): from 15 s (1 step) to 36 s (3 steps) on 16 vCPUs, summing to 3.0 min."]}}